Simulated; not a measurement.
{"title": "Diffusion of Be through PtAl₂, by Al vacancies", "series": ["Be in intermetallic compounds, on a host atom's site", "Guests in PtAl₂, on the Al site"], "method": "Plane-wave PAW DFT in our DFT code, in a neutral periodic cell of the ideal crystal, of fixed size, at 0 K, with no zero-point energy or spin–orbit coupling. The learned potential PET-OMat-S 1.0 proposed starting structures, and gives none of the values. r²SCAN relaxed them with quicker settings: a 2×2×2 k-mesh, a smearing of 0.2 eV, coarser grids, larger cores for a host's late metals, and plane waves that fade out around 390 eV. r²SCAN's energies are single points at those structures, on a 6×6×6 mesh (interpolated from a coarser one) with that cutoff at 570 eV and a search for lower electronic and magnetic states, and are extrapolated from a smearing of 0.1 eV to none. PBEsol, RPBE and optB86b-vdW gave single points on the coarse mesh, with spin only where r²SCAN has moments and with those structures stretched to each one's own lattice, and take r²SCAN's correction for the mesh.", "search": "The potential found 7 forms and tried 58 paths between them. r²SCAN then made 8 relaxations, screened the saddles that could matter by single points, and made 7 climbing-image elastic bands, from bent starts. No saddle's vibrations were calculated. The search allows one vacancy, within 5.4 Å of the guest, and at most one host atom on a wrong site, so it leaves out clusters of vacancies. This is diffusion through the perfect lattice, while in a real film grain boundaries are often much faster.", "definitions": "The migration barrier is the highest saddle of the lowest path found on which the guest can travel without end, over the defect's lowest form. The pair has to travel as a whole, so the vacancy must also get round the guest, or leave it and come back. A binding energy is positive where the two attract. The activation energies are the highest saddle over the lone guest on its site, with and without the cost of making the vacancy, and hold at low temperature while few guests are paired. But where a vacancy costs less than the binding energy, most guests on these sites are paired in equilibrium, so the one with equilibrium vacancies counts from the pair, and equals the migration barrier. Clusters aren't allowed for. A guest that prefers another sort of site has to pay that difference too. A removed host atom goes to a reservoir at either of two limits. Each is where the host meets that pure element (face-centred cubic Pt; face-centred cubic Al) or, if that comes first, where the other element's vacancies cost nothing. Each method has its own limits, which are named as in r²SCAN. These are outer bounds, which ignore antisites, the host's other compounds and any that the guest would form. A relaxation volume is by how much the defect would swell a free crystal, and directions are on the conventional cell's three axes.", "known_errors": "Against measurements, the main method's activation energies with equilibrium vacancies, taken at a pure element's chemical potential or midway between the two and not at these records' narrower limits, were 51% off on average (2.25 eV, and at worst 101% too high, for Mo in MoSi₂) for 10 cases in TiC, ZrC, NbC, NiAl, MoSi₂, TiSi₂, CoSi₂ and TiN, and 9 were too high. That misses our mark for the values. The other functionals erred alike. The cell's size and the search's limits explain a part. The rest, which wasn't tested, is probably that real samples are off stoichiometry, and diffuse by clusters of defects or along boundaries. So diffusion in a real film may be many decades faster. The barrier wasn't checked apart from the other terms. In tests, a final mesh 1.6 times as dense moved 9 barriers by 0.01 eV on average (0.4% of their size, and 0.03 eV at most), and 21 vacancies' formation energies by 0.03 eV on average (1.4% of their size, and 0.13 eV at most). Cells of twice the size moved 14 barriers by 0.09 eV on average (3.0% of their size, and 0.39 eV at most), and 12 vacancies' formation energies by 0.07 eV on average (2.3% of their size, and 0.29 eV at most). VASP in our DFT code's place moved 7 barriers by 0.01 eV on average (0.3% of their size, and 0.02 eV at most), and 4 vacancies' formation energies by 0.01 eV on average (0.3% of their size, and 0.02 eV at most). The search can miss a lower path or form. Of 53 routes that a test searched again, twice as hard and with other potentials, 4 ended with a saddle or a resting form over 0.1 eV lower, and 2 with one that much higher, by up to 23% of the barrier. Binding energies are less sure in proportion. The denser mesh moved 7 of them by 0.03 eV on average (9% of their size, and 0.06 eV at most), and the larger cells moved 10 by 0.04 eV (10%, and 0.14 eV at most).", "host": {"name": "PtAl₂", "structure": "fluorite", "space_group": "Fm-3m (225)", "r²SCAN lattice constants, Å": [5.906, 5.906, 5.906], "r²SCAN bulk modulus, GPa": 141, "supercell": "96 sites, at least 11.81 Å from their images", "formation energy, eV per atom": {"r²SCAN": -0.97, "PBEsol": -0.87, "RPBE": -0.88, "optB86b-vdW": -0.88}, "r²SCAN mean Bader charges, e": {"Pt": -4.03, "Al": 2.02}, "r²SCAN chemical potentials, in eV from the pure elements'": {"Pt-rich": {"Pt": 0.0, "Al": -1.45}, "Al-rich": {"Pt": -2.9, "Al": 0.0}}}, "values": {"migration barrier, eV": {"r²SCAN": 0.94, "PBEsol": 0.87, "RPBE": 0.82, "optB86b-vdW": 0.93}, "vacancy's formation energy, eV": {"against pure Al": {"r²SCAN": 2.47, "PBEsol": 2.51, "RPBE": 2.12, "optB86b-vdW": 2.34}, "Pt-rich": {"r²SCAN": 1.02, "PBEsol": 1.21, "RPBE": 0.8, "optB86b-vdW": 1.01}, "Al-rich": {"r²SCAN": 2.47, "PBEsol": 2.51, "RPBE": 2.12, "optB86b-vdW": 2.34}}, "activation energy with equilibrium vacancies, eV": {"Pt-rich": {"r²SCAN": 1.95, "PBEsol": 2.07, "RPBE": 1.62, "optB86b-vdW": 1.94}, "Al-rich": {"r²SCAN": 3.4, "PBEsol": 3.37, "RPBE": 2.94, "optB86b-vdW": 3.26}}, "binding energy of the lowest pair, eV": {"r²SCAN": 0.01, "PBEsol": 0.0, "RPBE": 0.01, "optB86b-vdW": 0.01}, "activation energy at a fixed concentration of vacancies, eV": {"r²SCAN": 0.93, "PBEsol": 0.86, "RPBE": 0.81, "optB86b-vdW": 0.92}, "r²SCAN binding energy of a pair 5.11 Å apart, eV": 0.0, "the path's highest hop that moves the guest": {"in which": "the guest moves 4.14 Å", "its top over the lowest pair, eV": {"r²SCAN": 0.84, "PBEsol": 0.87, "RPBE": 0.82, "optB86b-vdW": 0.93}}, "directions": "That barrier is for travel in all three dimensions.", "agreement": "r²SCAN, PBEsol, RPBE and optB86b-vdW put the migration barrier from 0.82 to 0.94 eV, a spread of 13% of r²SCAN's value."}, "rates": {"about": "Each is log₁₀ of a rate in s⁻¹, as ν exp(−E/kT) with that functional's energy. ν is 4.5 THz, the frequency in a sine-shaped well of the limiting hop's r²SCAN height, length and mass. That leaves out the entropy and the number of equivalent hops, which can add two or more decades, and an error of 0.1 eV is 0.75 decades at 400 °C.", "one pair's passages over the highest saddle": {"100 °C": {"r²SCAN": -0.0, "PBEsol": 1.0, "RPBE": 1.5, "optB86b-vdW": 0.1}, "400 °C": {"r²SCAN": 5.6, "PBEsol": 6.2, "RPBE": 6.5, "optB86b-vdW": 5.7}, "800 °C": {"r²SCAN": 8.2, "PBEsol": 8.6, "RPBE": 8.8, "optB86b-vdW": 8.3}}}, "the lowest form, in r²SCAN": {"form": "The guest is on a site of Al, 0.04 Å from its centre. Empty site: Al (4.2 Å from the guest).", "guest's nearest atoms' distances, Å": {"Pt": [2.48, 2.48, 2.51, 2.53], "Al": [2.89, 2.91, 2.91, 2.92, 2.94, 2.94]}, "guest's Bader charge, e": 1.5, "guest's Bader volume, Å³": 3.3, "guest's moment, μB": 0.0, "relaxation volume, Å³": -11.0, "atoms around the guest (x y z from it, Å)": "Pt 1.45 -1.43 -1.41; Pt -1.43 1.45 -1.41; Pt -1.43 -1.43 1.48; Pt 1.46 1.46 1.47; Al 0.01 0.01 -2.89; Al 0.00 -2.91 0.03; Al -2.91 0.00 0.03; Al -0.01 -0.01 2.92; Al 2.94 0.01 0.03; Al 0.01 2.94 0.03"}, "the highest saddle, in r²SCAN": {"on a hop in which": "an atom of Al moves 2.92 Å", "that atom's nearest atoms' distances, Å": {"Pt": [2.41, 2.43, 2.78], "Al": [2.78, 2.82, 3.0], "Be": [3.03]}, "guest's nearest atoms' distances, Å": {"Pt": [2.46, 2.46, 2.48, 2.52], "Al": [2.83, 2.89, 2.9, 2.91, 3.02, 3.03]}, "guest's Bader charge, e": 1.5, "guest's Bader volume, Å³": 3.3, "guest's moment, μB": 0.0, "relaxation volume, Å³": -10.4, "atoms around the guest (x y z from it, Å)": "Pt 1.29 -1.61 -1.34; Pt -1.43 1.39 -1.45; Pt 1.49 1.35 1.47; Pt -1.35 -1.43 1.57; Al 0.04 2.83 0.02; Al -2.88 -0.02 0.07; Al 2.90 -0.15 0.03; Al 0.00 -0.11 -2.91; Al 0.10 -0.05 3.02; Al -1.69 -2.45 -0.58"}, "path": {"about": "Energies here are r²SCAN's with the quicker settings, over form A, which is the lowest with the final ones. These hops can be repeated without end, and each round advances the guest by 2.95 Å along [1 0 0] on average.", "forms": {"A": {"energy, eV": 0.0, "form": "The guest is on a site of Al, 0.04 Å from its centre. Empty site: Al (4.2 Å from the guest)."}, "B": {"energy, eV": 0.05, "form": "The guest is on a site of Al, 0.1 Å from its centre. Empty site: Al (3.1 Å from the guest)."}}, "hops": [{"from": "A", "to": "B", "in which": "an atom of Al moves 2.92 Å", "top, eV": 0.95}, {"from": "B", "to": "A", "in which": "an atom of Al moves 2.92 Å", "top, eV": 0.95}, {"from": "A", "to": "A", "in which": "the guest moves 4.14 Å", "top, eV": 0.79}]}, "run_times": ["r²SCAN relaxation of the perfect supercell, in our DFT code (96 atoms): 54 s on 16 vCPUs (Intel Xeon).", "r²SCAN single points at the full cutoff, on the fine mesh with a search for lower electronic states, and on the coarse mesh, in our DFT code, 9 runs (95 to 96 atoms): 26 to 36 s each on one H100.", "single points in PBEsol, RPBE, optB86b-vdW, in our DFT code, 4 runs (95 to 96 atoms): 11 to 27 s each on one H100.", "relaxations of a reference crystal or molecule in each functional, in our DFT code, 8 runs (1 to 3 atoms): 6 to 21 s each on 8 vCPUs (AMD EPYC).", "a search for forms and paths with the learned potential PET-OMat-S 1.0, which only proposes structures (95 atoms): 494 s on 8 vCPUs (AMD EPYC).", "a stretch of the search for the lowest path, which is many r²SCAN relaxations and elastic bands, in our DFT code (95 atoms): 135 s on one H100.", "a search for single sites' forms with the learned potential PET-OMat-S 1.0, which only proposes structures, 2 runs (95 to 96 atoms): 39 to 190 s each on 4 vCPUs (Intel Xeon).", "r²SCAN relaxations of one site, in our DFT code, 2 runs (95 to 96 atoms): 23 to 47 s each on 8 vCPUs (AMD EPYC, AMD EPYC 9755)."]}